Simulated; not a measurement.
{"subject": "Diffusion of Ca along the coincidence interface of Ru(0001) with Ti-terminated TiN(111)", "series": ["Solutes and the host's own atoms diffusing along the coincidence interface of Ru(0001) with Ti-terminated TiN(111), in which the moving element changes", "Diffusion of Ca along interfaces of Ru (hcp), in which the liner or cap changes"], "method": "Plane-wave PAW r²SCAN, at a cutoff of 510 eV, with no spin–orbit coupling, zero-point energy, tunnelling or entropy. The periodic cell has 187 sites and one defect, 10.8 Å from its images. Its size is fixed, as are the atoms at its second interface, 12.9 Å away through the Ru and 9.5 Å on the other side. The perfect crystal's cell has 96 sites, and meshes that are about as dense. A learned potential proposed the defect's forms and the hops between them, some of several atoms at once, from 4.5 Å into the Ru, where heights are negative, to 1.0 Å beyond the interface. The guest wasn't tried on the sites of the TiN or inside that, where it may lie lower. An optimiser of ours then relaxed on r²SCAN's forces the forms that might be lowest, and the forms and saddles of the lowest routes, aiming at 0.03 eV/Å, on 4 k-points and with a Gaussian smearing of 0.25 eV. Those runs had no spin. It passed by those of the host's hops that the potential, corrected by the case's DFT results, put about 0.3 eV or more under their route's top. Hops in which atoms pass from site to site in a ring round the cell were left out. Each relaxed hop was traced from end to end, in steps that move no atom by more than about 1 Å, so a short one may have no points but its ends and its top. No frequencies were calculated. Each energy is a single point on 25 k-points, with a search for lower electronic states, extrapolated from a smearing of 0.15 eV. There the program solves a few k-points and interpolates to the rest, and the search's trials take a coarser mesh. The other methods are such single points on r²SCAN's deciding structures, on 25 k-points, scaled to their own volume of Ru: PBEsol (480 eV, lengths × 0.9954) and RPBE (480 eV, lengths × 1.0116). Lengths, charges and moments are r²SCAN's. A route is a chain of hops that carries Ca on without end, at least partly along the named direction, and its migration barrier is its highest point over that defect's lowest form. A guest and its vacancy or extra atom travel together, within about half the cell's width, so routes on which they part are left out. Each activation energy counts from the lowest state in its own cell, so where the interface binds the mover it can have a higher one than the crystal and still carry more. An activation energy adds the cost of forming that defect from the lowest state of Ca in the same cell, with the host's atoms taken from or given to the perfect crystal.", "known_errors": "In random cases without a gap, a second search, twice as hard and on another potential, changed the easiest direction's value by 0.03 eV on average (2% of the mean value), and by over 0.1 eV in 4 of 32, and the other direction's by 0.02 eV on average (1% of the mean value), and by over 0.1 eV in 3 of 32. In tests, mostly of metals' grain boundaries, a new search in a cell of about twice the area changed the easiest direction's value by 0.15 eV on average (8% of the mean value), and by over 0.1 eV in 7 of 12, and the other direction's by 0.13 eV on average (6% of the mean value), and by over 0.1 eV in 3 of 11. One ordered boundary or interface at 0 K isn't a real one, which is more disordered and has many routes.", "lab_check": "This sort missed its lab check, of activation energies along wires' interfaces. Differences between liners or caps were off by 0.39 eV, or 128% of their measured size. Real liners and caps are often amorphous, and ours are crystals.", "clean_interface": {"method": "r²SCAN", "surface_cells_of_wire_and_partner": [16, 13], "angle_between_their_shortest_lattice_vectors_deg": 13.9, "wire_strain_percent": 0, "partner_principal_strains_percent": [0.3, 0.3], "wire_thickness_A": 12.9, "partner_thickness_A": 9.5, "wire_atoms_in_a_full_layer": 16, "wire_atoms_added_at_the_interface": 0, "wires_outer_layers": [{"atoms": 16, "spacing_from_the_partners_first_layer_A": 2.24}], "pairs_across_the_interface": {"Ru-N": {"shortest_A": 3.45}, "Ru-Ti": {"shortest_A": 2.41, "within_3.67_A": {"pairs_per_nm2": 53.3, "mean_A": 2.99}}}, "work_of_separation_J_m2": 5.19, "work_of_parting_one_layer_within_the_wire_J_m2": 4.95, "found_by": "learned potentials' searches over translations and the number of the wire's atoms, with the lowest forms relaxed in r²SCAN. The orientation and termination were chosen, and the interface was kept sharp."}, "in_the_perfect_crystal": [{"defect": "Ca on a site", "searched": {"PET-MAD": {"starts": 5, "forms": 1}, "r²SCAN": {"forms": 1}}, "forms": [{"form": "A", "Ca": {"neighbours_A": {"Ru": [2.74, 2.74, 2.74, 2.74, 2.74, 2.74, 2.78, 2.78, 2.78, 2.78, 2.79, 2.79]}, "next_atom_beyond_those_A": 3.76, "Voronoi_volume_A3": 14.9, "from_the_nearest_Ru_site_A": 0.0, "Bader_charge_e": 1.14}, "over_the_lowest_form_eV": {"r²SCAN": 0.0}}], "lowest_form_over_the_lowest_state_of_Ca_here_eV": {"r²SCAN": 0.0, "PBEsol": 0.0, "RPBE": 0.0}}, {"defect": "Ca in place of Ru, with one Ru vacancy", "searched": {"PET-MAD": {"starts": 40, "forms": 9, "paths": 35}, "r²SCAN": {"forms": 4, "paths": 3, "further_tops_looked_at": 1}}, "forms": [{"form": "A", "Ca": {"neighbours_A": {"Ru": [2.62, 2.62, 2.63, 2.63, 2.82, 2.82, 2.91, 3.03, 3.03, 3.09, 3.09]}, "next_atom_beyond_those_A": 3.41, "Voronoi_volume_A3": 17.4, "from_the_nearest_Ru_site_A": 0.53, "Bader_charge_e": 1.17}, "emptiest_Ru_site_before_it_was_emptied": {"neighbours_A": {"Ru": [2.64, 2.64, 2.64, 2.64, 2.64, 2.64, 2.7, 2.7, 2.7, 2.7, 2.7, 2.7]}, "next_atom_beyond_those_A": 3.78, "Voronoi_volume_A3": 13.5}, "nearest_atom_to_that_site_now_A": 2.11, "Ca_to_that_A": 2.11, "over_the_lowest_form_eV": {"r²SCAN": 0.0}}, {"form": "B", "Ca": {"neighbours_A": {"Ru": [2.62, 2.63, 2.66, 2.67, 2.76, 2.76, 2.94, 2.94, 2.97, 2.99, 3.18]}, "next_atom_beyond_those_A": 3.42, "Voronoi_volume_A3": 17.1, "from_the_nearest_Ru_site_A": 0.45, "Bader_charge_e": 1.17}, "emptiest_Ru_site_before_it_was_emptied": {"neighbours_A": {"Ru": [2.64, 2.64, 2.64, 2.64, 2.64, 2.64, 2.7, 2.7, 2.7, 2.7, 2.7, 2.7]}, "next_atom_beyond_those_A": 3.78, "Voronoi_volume_A3": 13.5}, "nearest_atom_to_that_site_now_A": 2.25, "Ca_to_that_A": 2.25, "over_the_lowest_form_eV": {"r²SCAN": 0.14}}, {"form": "C", "Ca": {"neighbours_A": {"Ru": [2.74, 2.74, 2.74, 2.74, 2.74, 2.75, 2.78, 2.78, 2.78, 2.79, 2.79, 2.79]}, "next_atom_beyond_those_A": 3.75, "Voronoi_volume_A3": 14.9, "from_the_nearest_Ru_site_A": 0.01, "Bader_charge_e": 1.14}, "emptiest_Ru_site_before_it_was_emptied": {"neighbours_A": {"Ru": [2.64, 2.64, 2.64, 2.64, 2.64, 2.64, 2.7, 2.7, 2.7, 2.7, 2.7, 2.7]}, "next_atom_beyond_those_A": 3.78, "Voronoi_volume_A3": 13.5}, "nearest_atom_to_that_site_now_A": 2.61, "Ca_to_that_A": 4.67, "over_the_lowest_form_eV": {"r²SCAN": 0.77}}], "lowest_form_over_the_lowest_state_of_Ca_here_eV": {"r²SCAN": 1.99, "PBEsol": 2.18, "RPBE": 1.85}, "main_hops": [{"hop": 1, "between_forms": ["B", "B"], "atoms_that_move_A": [["Ca", 1.8]], "Ca_at_the_top": {"neighbours_A": {"Ru": [2.5, 2.52, 2.53, 2.59, 2.96, 2.97, 2.97, 2.97]}, "next_atom_beyond_those_A": 3.5, "Voronoi_volume_A3": 18.1, "Bader_charge_e": 1.16}, "top_over_its_two_ends_eV": {"r²SCAN": [0.23, 0.23]}, "top_over_the_lowest_form_eV": {"r²SCAN": 0.37}}, {"hop": 2, "between_forms": ["B", "one that isn't listed"], "atoms_that_move_A": [["Ru", 2.57]], "Ru_at_the_top": {"neighbours_A": {"Ru": [2.39, 2.44, 2.44, 2.55, 2.78, 2.78, 2.85, 2.85]}, "next_atom_beyond_those_A": 3.26, "Voronoi_volume_A3": 16.6, "Bader_charge_e": 0.0}, "top_over_the_lowest_form_eV": {"r²SCAN": 2.34}}, {"hop": 3, "between_forms": ["B", "C"], "atoms_that_move_A": [["Ru", 2.59]], "Ru_at_the_top": {"neighbours_A": {"Ru": [2.39, 2.44, 2.44, 2.57]}, "next_atom_beyond_those_A": 2.83, "Voronoi_volume_A3": 16.8, "Bader_charge_e": 0.01}, "top_over_its_two_ends_eV": {"r²SCAN": [2.2, 1.57]}, "top_over_the_lowest_form_eV": {"r²SCAN": 2.34}}], "lowest_route_in_any_direction": {"hops_in_a_repeat": 6, "repeat_A": 2.7, "highest_hop": 3, "migration_barrier_eV": {"r²SCAN": 2.34, "PBEsol": 2.44, "RPBE": 2.17}}}, {"defect": "Ca as an interstitial, or on a site beside an interstitial Ru atom", "not_calculated": "The learned potential put this defect's forms, and any routes that it found, over 1 eV above another's."}], "at_the_interface": [{"defect": "Ca on a site", "searched": {"PET-MAD": {"starts": 28, "forms": 12}, "r²SCAN": {"forms": 6}}, "forms": [{"form": "A", "Ca": {"height_A": -3.09, "neighbours_A": {"Ru": [2.71, 2.73, 2.76, 2.77, 2.78, 2.78, 2.78, 2.79, 2.81, 2.83, 2.84, 2.85]}, "next_atom_beyond_those_A": 3.54, "Voronoi_volume_A3": 15.2, "from_the_nearest_Ru_site_A": 0.16, "Bader_charge_e": 1.16}, "over_the_lowest_form_eV": {"r²SCAN": 0.0}}], "lowest_form_over_the_lowest_state_of_Ca_here_eV": {"r²SCAN": 0.0, "PBEsol": 0.0, "RPBE": 0.0}}, {"defect": "Ca in place of Ru, with one Ru vacancy", "searched": {"PET-MAD": {"starts": 292, "forms": 239, "paths": 775}, "r²SCAN": {"forms": 34, "paths": 24, "further_tops_looked_at": 3}}, "forms": [{"form": "A", "Ca": {"height_A": -2.64, "neighbours_A": {"Ru": [2.64, 2.67, 2.67, 2.69, 2.82, 2.86, 2.99, 3.04, 3.07, 3.2, 3.2, 3.24, 3.38]}, "next_atom_beyond_those_A": 3.72, "Voronoi_volume_A3": 17.9, "from_the_nearest_Ru_site_A": 0.65, "Bader_charge_e": 1.2}, "emptiest_Ru_site_before_it_was_emptied": {"height_A": -1.21, "neighbours_A": {"Ti": [2.41], "Ru": [2.59, 2.59, 2.63, 2.67, 2.67, 2.68, 2.68, 2.69, 2.75]}, "next_atom_beyond_those_A": 3.48, "Voronoi_volume_A3": 14.1}, "nearest_atom_to_that_site_now_A": 1.99, "Ca_to_that_A": 1.99, "over_the_lowest_form_eV": {"r²SCAN": 0.0}}, {"form": "B", "Ca": {"height_A": -2.65, "neighbours_A": {"Ru": [2.61, 2.67, 2.67, 2.71, 2.83, 2.83, 3.0, 3.04, 3.06, 3.2, 3.22, 3.28, 3.3]}, "next_atom_beyond_those_A": 3.76, "Voronoi_volume_A3": 17.9, "from_the_nearest_Ru_site_A": 0.73, "Bader_charge_e": 1.2}, "emptiest_Ru_site_before_it_was_emptied": {"height_A": -1.21, "neighbours_A": {"Ti": [2.41], "Ru": [2.59, 2.59, 2.63, 2.67, 2.67, 2.68, 2.68, 2.69, 2.75]}, "next_atom_beyond_those_A": 3.48, "Voronoi_volume_A3": 14.1}, "nearest_atom_to_that_site_now_A": 1.88, "Ca_to_that_A": 1.88, "over_the_lowest_form_eV": {"r²SCAN": 0.03}}, {"form": "C", "Ca": {"height_A": -2.52, "neighbours_A": {"Ru": [2.63, 2.66, 2.67, 2.68, 2.86, 2.88, 3.06, 3.07, 3.15, 3.3, 3.3]}, "next_atom_beyond_those_A": 3.31, "Voronoi_volume_A3": 18.5, "from_the_nearest_Ru_site_A": 0.77, "Bader_charge_e": 1.21}, "emptiest_Ru_site_before_it_was_emptied": {"height_A": -1.11, "neighbours_A": {"Ti": [2.54, 2.89], "Ru": [2.63, 2.64, 2.64, 2.64, 2.66, 2.69, 2.73, 2.75, 2.8]}, "next_atom_beyond_those_A": 3.24, "Voronoi_volume_A3": 14.2}, "nearest_atom_to_that_site_now_A": 1.9, "Ca_to_that_A": 1.9, "over_the_lowest_form_eV": {"r²SCAN": 0.32}}, {"form": "D", "Ca": {"height_A": -2.61, "neighbours_A": {"Ru": [2.61, 2.66, 2.68, 2.69, 2.81, 2.88, 3.0, 3.04, 3.08, 3.22, 3.22, 3.24]}, "next_atom_beyond_those_A": 3.41, "Voronoi_volume_A3": 18.2, "from_the_nearest_Ru_site_A": 0.68, "Bader_charge_e": 1.2}, "emptiest_Ru_site_before_it_was_emptied": {"height_A": -1.12, "neighbours_A": {"Ru": [2.64, 2.64, 2.64, 2.64, 2.64, 2.64, 2.73, 2.73, 2.73], "Ti": [2.83, 2.83, 2.83]}, "next_atom_beyond_those_A": 3.45, "Voronoi_volume_A3": 14.0}, "nearest_atom_to_that_site_now_A": 1.98, "Ca_to_that_A": 1.98, "over_the_lowest_form_eV": {"r²SCAN": 0.89}}, {"form": "E", "Ca": {"height_A": -3.13, "neighbours_A": {"Ru": [2.6, 2.66, 2.67, 2.74, 2.81, 2.82, 2.94, 2.96, 2.98, 3.03, 3.13]}, "next_atom_beyond_those_A": 3.44, "Voronoi_volume_A3": 17.4, "from_the_nearest_Ru_site_A": 0.33, "Bader_charge_e": 1.19}, "emptiest_Ru_site_before_it_was_emptied": {"height_A": -3.26, "neighbours_A": {"Ru": [2.59, 2.61, 2.62, 2.63, 2.64, 2.66, 2.69, 2.69, 2.7, 2.72, 2.72, 2.73]}, "next_atom_beyond_those_A": 3.71, "Voronoi_volume_A3": 13.4}, "nearest_atom_to_that_site_now_A": 2.14, "Ca_to_that_A": 2.41, "over_the_lowest_form_eV": {"r²SCAN": 0.89}}, {"form": "F", "Ca": {"height_A": -3.01, "neighbours_A": {"Ru": [2.72, 2.75, 2.76, 2.77, 2.79, 2.81, 2.84, 2.84, 2.86, 2.88, 2.89, 2.9]}, "next_atom_beyond_those_A": 3.43, "Voronoi_volume_A3": 15.7, "from_the_nearest_Ru_site_A": 0.26, "Bader_charge_e": 1.18}, "emptiest_Ru_site_before_it_was_emptied": {"height_A": -1.1, "neighbours_A": {"Ti": [2.55, 2.86], "Ru": [2.64, 2.65, 2.65, 2.66, 2.67, 2.68, 2.73, 2.73, 2.79]}, "next_atom_beyond_those_A": 3.27, "Voronoi_volume_A3": 14.3}, "nearest_atom_to_that_site_now_A": 2.29, "Ca_to_that_A": 4.61, "over_the_lowest_form_eV": {"r²SCAN": 1.55}}], "lowest_form_over_the_lowest_state_of_Ca_here_eV": {"r²SCAN": 0.92, "PBEsol": 1.0, "RPBE": 0.81}, "main_hops": [{"hop": 1, "between_forms": ["one that isn't listed", "one that isn't listed"], "atoms_that_move_A": [["Ru", 2.76]], "Ru_at_the_top": {"height_A": -0.99, "neighbours_A": {"Ti": [2.36], "Ru": [2.47, 2.48, 2.51]}, "next_atom_beyond_those_A": 2.94, "Voronoi_volume_A3": 16.7, "Bader_charge_e": -0.57}, "top_over_the_lowest_form_eV": {"r²SCAN": 2.62}}, {"hop": 2, "between_forms": ["one that isn't listed", "one that isn't listed"], "atoms_that_move_A": [["Ru", 2.36]], "Ru_at_the_top": {"height_A": -2.21, "neighbours_A": {"Ru": [2.42, 2.5, 2.53, 2.53]}, "next_atom_beyond_those_A": 2.85, "Voronoi_volume_A3": 17.4, "Bader_charge_e": -0.08}, "top_over_the_lowest_form_eV": {"r²SCAN": 2.65}}, {"hop": 3, "between_forms": ["D", "C"], "atoms_that_move_A": [["Ru", 3.06]], "Ru_at_the_top": {"height_A": -0.68, "neighbours_A": {"Ti": [2.25, 2.66, 2.73], "Ru": [2.53, 2.75], "Ca": [2.53]}, "next_atom_beyond_those_A": 3.3, "Voronoi_volume_A3": 17.5, "Bader_charge_e": -0.85}, "top_over_its_two_ends_eV": {"r²SCAN": [1.8, 2.36]}, "top_over_the_lowest_form_eV": {"r²SCAN": 2.69}}, {"hop": 4, "between_forms": ["E", "F"], "atoms_that_move_A": [["Ru", 2.85], ["Ca", 2.45], ["Ru", 1.02]], "Ca_at_the_top": {"height_A": -3.1, "neighbours_A": {"Ru": [2.65, 2.68, 2.69, 2.78, 2.82, 2.82, 2.87, 2.92, 2.92, 2.95, 3.06, 3.19]}, "next_atom_beyond_those_A": 3.55, "Voronoi_volume_A3": 16.4, "Bader_charge_e": 1.19}, "top_over_its_two_ends_eV": {"r²SCAN": [1.8, 1.15]}, "top_over_the_lowest_form_eV": {"r²SCAN": 2.7}}], "lowest_route_along_[2-1-10]": {"hops_in_a_repeat": 36, "repeat_A": {"[2-1-10]": 10.82, "[01-10]": 0.0}, "highest_hop": 4, "migration_barrier_eV": {"r²SCAN": 2.7, "PBEsol": 2.86, "RPBE": 2.58}}, "lowest_route_along_[01-10]": {"hops_in_a_repeat": 36, "repeat_A": {"[2-1-10]": 5.41, "[01-10]": 9.37}, "highest_hop": 4, "migration_barrier_eV": {"r²SCAN": 2.7, "PBEsol": 2.86, "RPBE": 2.58}}}, {"defect": "Ca as an interstitial, or on a site beside an interstitial Ru atom", "not_calculated": "The learned potential put this defect's forms, and any routes that it found, over 1 eV above another's."}], "result": {"in the perfect crystal": {"carried_in_r²SCAN_by": "Ca in place of Ru, with one Ru vacancy", "activation_energy_eV": {"r²SCAN": 4.33, "PBEsol": 4.62, "RPBE": 4.02}}, "along [2-1-10]": {"carried_in_r²SCAN_by": "Ca in place of Ru, with one Ru vacancy", "activation_energy_eV": {"r²SCAN": 3.62, "PBEsol": 3.86, "RPBE": 3.39}}, "along [01-10]": {"carried_in_r²SCAN_by": "Ca in place of Ru, with one Ru vacancy", "activation_energy_eV": {"r²SCAN": 3.62, "PBEsol": 3.86, "RPBE": 3.39}}, "easiest_top_over_the_lowest_state_in_the_perfect_crystal_eV": {"r²SCAN": 3.04, "PBEsol": 3.34, "RPBE": 2.88}, "easiest_direction_less_the_perfect_crystal_eV": {"r²SCAN": -0.71, "PBEsol": -0.76, "RPBE": -0.63}, "with_the_segregation_energy_counted": {"about": "That difference plus the segregation energy is the change in the activation energy of the flux of Ca, while it's dilute and in equilibrium with the perfect crystal. A strongly bound one soon fills its sites, and then gains less.", "easiest_direction_less_the_perfect_crystal_eV": {"r²SCAN": -1.29, "PBEsol": -1.28, "RPBE": -1.14}, "agreement": "The methods agree on the sign. In r²SCAN, PBEsol and RPBE that flux has a lower activation energy along the interface. They span 0.15 eV, or 12% of the largest."}, "log10_rates": {"about": "The common logarithm of (kT/h) exp(−E/kT), per second, with that activation energy as E. The prefactor is assumed, and entropies and correlation are left out, so it may be off by a few powers of ten.", "at_100_C": {"easiest direction": {"r²SCAN": -36.0, "PBEsol": -39.2, "RPBE": -32.9, "spread": 6.3}, "perfect crystal": {"r²SCAN": -45.6, "PBEsol": -49.5, "RPBE": -41.4, "spread": 8.1}}, "at_400_C": {"easiest direction": {"r²SCAN": -14.0, "PBEsol": -15.8, "RPBE": -12.2, "spread": 3.6}, "perfect crystal": {"r²SCAN": -19.3, "PBEsol": -21.4, "RPBE": -17.0, "spread": 4.4}}}}, "structures": {"of": "Ca in place of Ru, with one Ru vacancy, at the interface, relaxed in r²SCAN", "cell_A": [[10.8172, 0.0, 0.0], [-5.4086, 9.368, 0.0], [5.4086, -3.1227, 22.3658]], "interface_at_z_A": 11.18, "symbols": "N N N N N N N N N N N N N Ti Ti Ti Ti Ti Ti Ti Ti Ti Ti Ti Ti Ti Ru Ru Ru Ru Ru Ru Ru Ru Ru Ru Ru Ru Ru Ru Ru Ru Ti Ti Ti Ti Ti Ti Ti Ti Ti Ti Ti Ti Ti N N N N N N N N N N N N N Ti Ti Ti Ti Ti Ti Ti Ti Ti Ti Ti Ti Ti N N N N N N N N N N N N N Ti Ti Ti Ti Ti Ti Ti Ti Ti Ti Ti Ti Ti Ru Ru Ru Ru Ru Ru Ru Ru Ru Ru Ru Ru Ru Ru Ru Ru Ru Ru Ru Ru Ru Ru Ru Ru Ru Ru Ru Ru Ru Ru Ru Ru Ru Ru Ru Ru Ru Ru Ru Ru Ru Ru Ru Ru Ru Ru Ru Ru Ru Ru Ru Ru Ru Ru Ru Ru Ru Ru Ru Ru Ru Ru Ru Ru Ru Ru Ru Ru Ru Ru Ru Ru Ru Ru Ru Ru Ru Ru Ca", "lowest_form_A": [[9.99, 3.34, 18.35], [12.06, 1.21, 18.32], [2.09, 4.08, 18.36], [14.12, -0.96, 18.36], [4.12, 1.94, 18.35], [5.0, 4.84, 18.37], [0.02, 6.22, 18.4], [6.19, -0.24, 18.4], [7.04, 2.65, 18.37], [7.91, 5.51, 18.37], [8.33, -2.35, 18.4], [9.15, 0.51, 18.36], [11.24, -1.65, 18.35], [8.7, 2.21, 19.55], [10.82, 0.04, 19.5], [11.66, 2.86, 19.5], [12.87, -2.19, 19.55], [2.87, 0.72, 19.5], [3.78, 3.61, 19.55], [9.57, 5.0, 19.54], [4.91, -1.5, 19.53], [5.77, 1.47, 19.54], [6.65, 4.33, 19.54], [1.76, 5.74, 19.53], [7.88, -0.61, 19.53], [4.61, 6.52, 19.54], [1.18, 5.91, 21.86], [5.34, -1.08, 21.86], [3.97, 1.2, 21.75], [2.53, 3.52, 21.76], [3.86, 5.81, 21.76], [8.02, -1.2, 21.86], [6.76, 1.18, 21.76], [5.32, 3.51, 21.74], [6.6, 5.89, 21.74], [10.68, -1.15, 21.75], [9.41, 1.17, 21.76], [8.02, 3.59, 21.74], [9.32, 6.0, 21.76], [13.42, -1.06, 21.76], [12.06, 1.21, 21.77], [10.7, 3.58, 21.75], [7.53, 7.24, 12.26], [9.52, 5.08, 12.29], [5.02, -1.42, 12.33], [0.76, 2.98, 12.31], [1.68, 5.82, 12.31], [7.95, -0.76, 12.38], [2.97, 0.82, 12.28], [3.76, 3.67, 12.3], [4.61, 6.48, 12.35], [10.85, -0.04, 12.12], [5.85, 1.48, 12.3], [6.66, 4.35, 12.31], [8.69, 2.16, 12.32], [-1.64, 6.75, 13.48], [0.4, 4.62, 13.48], [1.25, 7.47, 13.52], [2.48, 2.46, 13.43], [3.32, 5.33, 13.5], [9.63, -1.17, 13.48], [4.59, 0.27, 13.47], [5.4, 3.16, 13.48], [6.29, 6.03, 13.48], [12.5, -0.44, 13.39], [7.48, 0.96, 13.53], [8.31, 3.85, 13.48], [10.39, 1.68, 13.4], [7.93, 5.55, 14.68], [9.98, 3.39, 14.67], [0.01, 6.26, 14.68], [12.05, 1.23, 14.61], [2.08, 4.12, 14.67], [2.92, 7.0, 14.71], [3.33, -0.93, 14.65], [4.16, 1.94, 14.66], [5.0, 4.83, 14.7], [11.26, -1.64, 14.65], [6.24, -0.22, 14.69], [7.05, 2.66, 14.69], [9.18, 0.51, 14.66], [9.57, 5.05, 15.93], [11.64, 2.9, 15.89], [1.67, 5.79, 15.94], [2.9, 0.74, 15.89], [3.74, 3.63, 15.91], [4.59, 6.51, 15.92], [4.98, -1.42, 15.93], [5.81, 1.46, 15.93], [6.66, 4.34, 15.92], [12.91, -2.14, 15.91], [7.9, -0.7, 15.94], [8.73, 2.17, 15.91], [10.82, 0.02, 15.89], [8.32, 3.84, 17.16], [10.4, 1.68, 17.15], [0.42, 4.57, 17.17], [12.49, -0.46, 17.15], [2.48, 2.42, 17.15], [3.33, 5.31, 17.17], [9.15, 6.73, 17.16], [4.57, 0.25, 17.17], [5.39, 3.14, 17.16], [6.25, 6.03, 17.16], [6.65, -1.91, 17.2], [7.48, 0.97, 17.16], [9.57, -1.18, 17.16], [10.67, 0.43, 1.59], [9.35, 2.77, 1.56], [8.0, 5.1, 1.52], [6.63, 7.44, 1.56], [2.58, 0.39, 1.58], [1.26, 2.77, 1.58], [-0.09, 5.1, 1.53], [-1.46, 7.42, 1.53], [5.27, 0.4, 1.53], [3.95, 2.75, 1.55], [2.61, 5.12, 1.53], [1.23, 7.44, 1.52], [7.97, 0.42, 1.54], [6.63, 2.75, 1.52], [5.29, 5.12, 1.52], [3.93, 7.48, 1.54], [9.32, -0.37, 3.68], [7.98, 1.97, 3.64], [6.63, 4.31, 3.64], [5.27, 6.65, 3.65], [1.22, -0.38, 3.66], [-0.13, 1.98, 3.66], [-1.48, 4.32, 3.65], [-2.83, 6.64, 3.65], [3.95, -0.4, 3.65], [2.59, 1.97, 3.67], [1.24, 4.33, 3.65], [-0.12, 6.65, 3.65], [6.64, -0.38, 3.65], [5.29, 1.96, 3.65], [3.94, 4.31, 3.65], [2.58, 6.66, 3.65], [7.99, 0.4, 5.82], [6.63, 2.75, 5.81], [5.27, 5.07, 5.8], [3.91, 7.44, 5.82], [10.68, 0.41, 5.77], [9.31, 2.75, 5.8], [7.97, 5.08, 5.81], [6.6, 7.4, 5.8], [2.6, 0.4, 5.75], [1.24, 2.76, 5.76], [-0.14, 5.08, 5.82], [-1.49, 7.41, 5.81], [5.28, 0.39, 5.82], [3.93, 2.73, 5.82], [2.58, 5.08, 5.82], [1.23, 7.43, 5.84], [7.95, 2.0, 7.94], [6.6, 4.29, 7.96], [5.24, 6.56, 7.93], [12.09, -0.41, 7.8], [10.72, 2.03, 7.83], [9.3, 4.31, 7.93], [7.93, 6.63, 7.93], [3.9, -0.41, 7.9], [2.55, 1.91, 7.9], [1.21, 4.27, 7.92], [-0.16, 6.63, 7.94], [6.6, -0.39, 7.95], [5.28, 1.94, 7.92], [3.91, 4.26, 7.93], [2.54, 6.58, 7.95], [7.68, 0.48, 10.35], [6.62, 2.76, 10.09], [5.2, 5.0, 10.09], [3.74, 7.23, 10.34], [9.37, 2.76, 10.06], [7.92, 5.1, 10.09], [6.44, 7.44, 10.05], [2.43, 0.29, 9.97], [1.18, 2.58, 9.99], [-0.12, 5.09, 10.07], [-1.53, 7.39, 10.08], [5.15, 0.31, 10.03], [3.9, 2.61, 10.08], [2.5, 4.9, 10.08], [1.16, 7.43, 10.04], [9.53, -0.26, 8.54]], "top_of_the_easiest_route_A": [[9.99, 3.34, 18.35], [12.06, 1.21, 18.32], [2.09, 4.08, 18.36], [14.12, -0.96, 18.36], [4.12, 1.94, 18.35], [5.0, 4.84, 18.37], [0.02, 6.22, 18.4], [6.19, -0.24, 18.4], [7.04, 2.65, 18.37], [7.91, 5.51, 18.37], [8.33, -2.35, 18.4], [9.15, 0.51, 18.36], [11.24, -1.65, 18.35], [8.7, 2.21, 19.55], [10.82, 0.04, 19.5], [11.66, 2.86, 19.5], [12.87, -2.19, 19.55], [2.87, 0.72, 19.5], [3.78, 3.61, 19.55], [9.57, 5.0, 19.54], [4.91, -1.5, 19.53], [5.77, 1.47, 19.54], [6.65, 4.33, 19.54], [1.76, 5.74, 19.53], [7.88, -0.61, 19.53], [4.61, 6.52, 19.54], [1.18, 5.91, 21.86], [5.34, -1.08, 21.86], [3.97, 1.2, 21.75], [2.53, 3.52, 21.76], [3.86, 5.81, 21.76], [8.02, -1.2, 21.86], [6.76, 1.18, 21.76], [5.32, 3.51, 21.74], [6.6, 5.89, 21.74], [10.68, -1.15, 21.75], [9.41, 1.17, 21.76], [8.02, 3.59, 21.74], [9.32, 6.0, 21.76], [13.42, -1.06, 21.76], [12.06, 1.21, 21.77], [10.7, 3.58, 21.75], [7.48, 7.19, 12.29], [9.51, 5.02, 12.35], [4.99, -1.43, 12.17], [0.72, 2.93, 12.36], [1.6, 5.77, 12.41], [7.85, -0.74, 12.33], [2.94, 0.82, 12.28], [3.7, 3.64, 12.33], [4.55, 6.44, 12.3], [10.79, -0.09, 12.3], [5.82, 1.48, 12.26], [6.63, 4.31, 12.3], [8.69, 2.14, 12.28], [-1.66, 6.74, 13.44], [0.37, 4.58, 13.57], [1.19, 7.47, 13.5], [2.44, 2.44, 13.5], [3.3, 5.3, 13.54], [9.53, -1.23, 13.47], [4.56, 0.25, 13.44], [5.38, 3.15, 13.47], [6.24, 6.01, 13.46], [12.49, -0.46, 13.43], [7.44, 0.95, 13.48], [8.27, 3.81, 13.49], [10.36, 1.64, 13.45], [7.89, 5.52, 14.68], [9.95, 3.35, 14.7], [-0.04, 6.27, 14.69], [12.04, 1.2, 14.65], [2.06, 4.09, 14.72], [2.89, 6.99, 14.7], [3.31, -0.95, 14.63], [4.14, 1.94, 14.68], [4.97, 4.83, 14.69], [11.21, -1.68, 14.67], [6.19, -0.24, 14.66], [7.03, 2.64, 14.68], [9.12, 0.47, 14.66], [9.55, 5.04, 15.93], [11.63, 2.88, 15.92], [1.64, 5.78, 15.95], [2.9, 0.72, 15.9], [3.73, 3.62, 15.92], [4.57, 6.5, 15.93], [4.97, -1.43, 15.93], [5.79, 1.45, 15.92], [6.64, 4.33, 15.92], [12.89, -2.16, 15.9], [7.87, -0.71, 15.93], [8.7, 2.15, 15.92], [10.8, 0.0, 15.9], [8.31, 3.83, 17.16], [10.38, 1.68, 17.16], [0.41, 4.57, 17.18], [12.48, -0.47, 17.15], [2.48, 2.41, 17.16], [3.33, 5.3, 17.17], [9.14, 6.72, 17.16], [4.56, 0.24, 17.16], [5.38, 3.14, 17.16], [6.25, 6.02, 17.16], [6.64, -1.91, 17.2], [7.46, 0.97, 17.16], [9.56, -1.19, 17.17], [10.69, 0.45, 1.58], [9.37, 2.78, 1.55], [8.02, 5.11, 1.52], [6.65, 7.46, 1.54], [2.6, 0.41, 1.58], [1.28, 2.79, 1.58], [-0.07, 5.11, 1.53], [-1.45, 7.43, 1.53], [5.29, 0.41, 1.55], [3.96, 2.76, 1.56], [2.62, 5.14, 1.54], [1.25, 7.46, 1.51], [7.98, 0.44, 1.53], [6.65, 2.77, 1.52], [5.31, 5.13, 1.51], [3.94, 7.48, 1.52], [9.35, -0.34, 3.65], [8.02, 2.0, 3.65], [6.66, 4.34, 3.64], [5.31, 6.68, 3.64], [1.25, -0.36, 3.66], [-0.1, 2.01, 3.66], [-1.45, 4.34, 3.62], [-2.79, 6.68, 3.64], [3.97, -0.37, 3.66], [2.63, 2.0, 3.66], [1.27, 4.35, 3.66], [-0.09, 6.69, 3.63], [6.67, -0.37, 3.65], [5.32, 1.99, 3.65], [3.97, 4.33, 3.64], [2.61, 6.7, 3.64], [8.02, 0.44, 5.82], [6.69, 2.79, 5.81], [5.32, 5.1, 5.8], [3.99, 7.47, 5.8], [10.73, 0.45, 5.78], [9.39, 2.8, 5.83], [8.02, 5.12, 5.79], [6.66, 7.45, 5.79], [2.61, 0.45, 5.78], [1.3, 2.78, 5.76], [-0.15, 5.13, 5.68], [-1.39, 7.44, 5.85], [5.36, 0.43, 5.79], [3.98, 2.78, 5.83], [2.66, 5.13, 5.75], [1.26, 7.42, 5.82], [9.42, -0.32, 7.9], [8.08, 2.0, 7.94], [6.7, 4.36, 7.95], [5.32, 6.65, 7.91], [12.1, -0.35, 7.89], [10.77, 2.0, 7.89], [9.29, 4.4, 7.94], [7.96, 6.68, 7.89], [4.0, -0.26, 7.81], [2.68, 1.96, 7.92], [6.7, -0.41, 7.98], [5.39, 1.97, 7.93], [4.04, 4.29, 7.95], [2.74, 6.75, 7.94], [8.14, 0.45, 10.08], [6.8, 2.79, 10.1], [5.37, 5.04, 10.1], [4.05, 7.52, 10.03], [10.78, 0.5, 9.96], [9.55, 2.88, 10.07], [8.07, 5.22, 10.1], [6.58, 7.47, 10.07], [2.73, 0.14, 10.02], [1.47, 2.59, 10.17], [0.03, 5.11, 10.43], [-0.68, 7.06, 8.96], [5.38, 0.29, 10.07], [4.09, 2.64, 10.07], [2.82, 5.16, 10.28], [1.5, 7.42, 10.2], [1.15, 4.6, 8.08]]}, "run_times": ["search for forms and paths on the learned potential PET-MAD, 19 runs (95 to 187 atoms): 2 to 3,907 s each on 8 vCPUs (AMD EPYC, Intel Xeon).", "search for forms and paths on the learned potential PET-MAD, 2 runs (186 to 188 atoms): 4,520 to 12,909 s each on 16 vCPUs (AMD EPYC, Intel Xeon).", "force constants on the learned potential PET-MAD, from which DFT's optimiser starts, 16 runs (186 to 187 atoms): 86 to 514 s each on 8 vCPUs (AMD EPYC, Intel Xeon).", "r²SCAN relaxations of forms, paths and saddles in the DFT code, 22 runs (186 to 187 atoms): 13 to 210 s each on one H100.", "r²SCAN single point, with a search for lower electronic states, in the DFT code, 11 runs (186 to 187 atoms): 76 to 112 s each on one H100.", "PBEsol stresses of the perfect crystal, for its lattice, in the DFT code (2 atoms): 13 s on 16 vCPUs (AMD EPYC).", "PBEsol single point, with a search for lower electronic states, in the DFT code, 5 runs (186 to 187 atoms): 41 to 44 s each on one H100.", "RPBE stresses of the perfect crystal, for its lattice, in the DFT code (2 atoms): 13 s on 16 vCPUs (AMD EPYC).", "RPBE single point, with a search for lower electronic states, in the DFT code, 5 runs (186 to 187 atoms): 43 to 64 s each on one H100.", "r²SCAN single point, with a search for lower electronic states, in the DFT code (187 atoms): 119 s on one H200.", "PBEsol single point, with a search for lower electronic states, in the DFT code (187 atoms): 71 s on one H200.", "RPBE single point, with a search for lower electronic states, in the DFT code (187 atoms): 74 s on one H200.", "r²SCAN relaxations of forms, paths and saddles in the DFT code, 8 runs (95 to 96 atoms): 334 to 1,080 s each on 8 vCPUs (AMD EPYC 9755).", "r²SCAN single point, with a search for lower electronic states, in the DFT code, 8 runs (95 to 96 atoms): 584 to 1,681 s each on 8 vCPUs (AMD EPYC, AMD EPYC 9755).", "PBEsol single point, with a search for lower electronic states, in the DFT code, 5 runs (95 to 96 atoms): 355 to 797 s each on 8 vCPUs (AMD EPYC, AMD EPYC 9755).", "RPBE single point, with a search for lower electronic states, in the DFT code, 5 runs (95 to 96 atoms): 338 to 800 s each on 8 vCPUs (AMD EPYC, AMD EPYC 9755)."]}